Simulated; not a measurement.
{"material": "amorphous Ge₂₅Sb₉Te₄₀Se₂₆", "family": "selector and phase-change alloys", "design": {"base": "Te", "second": "Se", "second_percent": 26, "third": "Ge", "third_percent": 25, "fourth": "Sb", "fourth_percent": 9}, "nominal_atomic_percent": {"Ge": 25.0, "Sb": 9.0, "Se": 26.0, "Te": 40.0}, "method": "One cell of this glass, which learned potentials quenched from the melt and DFT then relaxed. One cell's values scatter about the glass's. The melts were cooled under a load, which was chosen to bring six trial glasses near their measured densities. So fast a quench leaves more disorder than a real glass has, and the composition may really crystallise or unmix. VASP then calculated the cells in r²SCAN+rVV10 at one k-point, without spin. A cell counts as relaxed if no force is over 0.15 eV/Å. A learned potential proposes how the ions follow a strain or a field, and directions in which it slides are pinned. That can leave one cell's modulus a fifth too high. The moduli are Voigt's averages, an upper bound. Neighbours are counted within 0.4 Å of the sum of their covalent radii but not across four-membered rings, and their means are over the atoms. The mean bond length averages each kind of bond's median. The formation energy is from the elements' crystals and molecules, whose runs had their own cutoff and k-meshes, with no correction. The electrons' responses are plain r²SCAN's. The spectrum is of independent electrons on a finer mesh, with the empty bands raised by HSE06's shift. Tauc's line is fitted where α is 100,000 to 400,000 per cm. The index is at 1550 nm, from that spectrum alone. The index leaves out the defects' absorption, below the Tauc gap or under 0.25 eV in r²SCAN. A nearly gapless cell's index can be a fifth from the others'.", "check_against_measurements": {"summary": "Against measurements on chalcogenide films and glasses, this method's mean error, and its root-mean-square error in a change, were: density 3% low and 4% (32 cases, and 1 with no value); Young's modulus 14% low and 20% (32 cases); index 7% high and 11% (18 cases); dielectric constant κ 4% high and 24% (8 cases, and 2 with no value); Tauc gap 22% low and 29% (27 cases). Over amorphous materials of all sorts, they were 1% high and 2% for 50 bond lengths, and 1% high and 13% for 53 coordination numbers. Between like materials the Tauc gap did no better than predicting no change. There were too few cases to judge dielectric constant κ. No formation energy or thermal conductivity was compared.", "properties": {"density": {"bar": "met", "least_change_taken_as_resolved": "10%"}, "Young's modulus": {"bar": "missed, with an error in a change of 20%, against a bar of 13% and 44% for predicting no change", "least_change_taken_as_resolved": "22%"}, "refractive index": {"bar": "missed, with an error in a change of 11%, against a bar of 3.5% and 22% for predicting no change", "least_change_taken_as_resolved": "13%"}, "mean bond length": {"bar": "missed, with an error in a change of 2.7% among films, against a bar of 2% and 22% for predicting no change", "least_change_taken_as_resolved": "4%"}, "mean coordination number": {"bar": "missed, with an error in a change of 13% (15% among films), against a bar of 10% and 69% for predicting no change", "least_change_taken_as_resolved": "17%"}}, "failed": {"Tauc gap, between like materials": "an error in a change of 29%, against a bar of 9% and 24% for predicting no change"}}, "atoms_in_the_cell": {"Ge": 25, "Sb": 8, "Se": 26, "Te": 40}, "density_g_per_cm3": 5.023, "youngs_modulus_gpa": 17.953, "mean_coordination": 2.606, "mean_bond_length_angstrom": 2.585, "formation_energy_ev_per_atom": -0.053, "bulk_modulus_gpa": 15.063, "shear_modulus_gpa": 6.898, "failures": [], "structure_from_the_learned_potential": {"cubic_cell_side_angstrom": 14.829, "positions_angstrom": {"Ge": [[11.926, 13.612, 4.931], [0.813, 8.657, 8.841], [6.21, 12.517, 9.396], [9.422, 8.794, 1.524], [10.824, 1.999, 5.315], [5.813, 5.864, 8.329], [13.847, 14.635, 9.645], [4.811, 12.983, 5.435], [4.231, 0.192, 11.843], [1.89, 9.443, 14.137], [8.155, 6.843, 2.417], [9.27, 5.784, 5.672], [2.559, 4.319, 2.294], [14.057, 12.021, 14.319], [9.512, 4.696, 11.012], [10.741, 10.796, 4.187], [11.315, 13.852, 12.435], [14.341, 4.039, 0.051], [8.921, 6.921, 9.891], [3.581, 10.87, 2.554], [14.343, 14.694, 1.898], [4.202, 14.559, 0.729], [7.297, 10.736, 3.742], [3.406, 1.455, 4.226], [12.497, 7.024, 8.053]], "Sb": [[14.263, 8.984, 4.746], [10.96, 5.507, 14.376], [8.291, 3.283, 3.014], [1.304, 12.229, 9.335], [6.138, 2.152, 9.564], [12.806, 2.514, 11.9], [4.443, 7.261, 1.162], [2.536, 4.764, 6.648]], "Se": [[0.684, 13.938, 11.185], [6.742, 6.114, 0.657], [8.1, 10.759, 1.5], [13.248, 14.267, 13.815], [12.374, 11.43, 5.824], [4.964, 0.518, 5.772], [2.467, 0.392, 2.26], [0.031, 6.408, 4.535], [13.733, 2.127, 9.385], [12.209, 3.024, 0.055], [11.807, 13.487, 10.12], [10.991, 0.081, 6.707], [10.337, 12.95, 3.272], [14.688, 6.49, 8.768], [12.156, 7.989, 5.906], [4.536, 3.24, 3.11], [7.072, 6.35, 4.458], [2.808, 0.435, 13.754], [8.852, 9.846, 5.287], [1.474, 11.675, 13.461], [13.68, 0.23, 4.256], [6.8, 13.007, 4.142], [14.642, 13.575, 7.673], [11.553, 9.242, 2.559], [7.993, 6.815, 7.637], [9.971, 5.258, 2.436]], "Te": [[8.315, 14.084, 0.133], [12.092, 5.289, 11.528], [8.556, 4.343, 13.374], [14.217, 10.271, 10.224], [5.19, 9.231, 3.835], [3.157, 8.345, 9.955], [7.084, 8.572, 10.784], [5.876, 5.268, 10.77], [8.268, 10.948, 9.779], [2.495, 12.347, 4.356], [14.035, 6.656, 0.481], [10.402, 1.455, 2.821], [4.825, 12.49, 11.634], [0.121, 7.852, 12.986], [1.401, 9.828, 6.574], [12.421, 10.117, 13.566], [8.5, 3.119, 5.924], [4.607, 11.542, 7.555], [5.191, 3.922, 6.687], [9.599, 8.184, 13.882], [12.647, 3.842, 5.557], [14.235, 12.102, 2.078], [3.091, 5.091, 14.747], [6.447, 1.117, 1.057], [4.354, 8.772, 13.574], [9.399, 2.439, 9.761], [1.408, 2.335, 5.642], [1.688, 9.122, 1.911], [7.398, 14.601, 8.473], [3.364, 1.214, 9.662], [11.09, 8.433, 9.765], [10.18, 11.706, 13.335], [0.22, 3.245, 2.444], [6.207, 1.795, 12.355], [11.5, 4.622, 7.95], [9.149, 0.559, 12.526], [2.551, 6.313, 4.182], [4.792, 12.022, 0.557], [4.181, 7.709, 7.478], [0.577, 3.354, 12.636]]}}, "structure_relaxed_by_dft": {"cubic_cell_side_angstrom": 14.871, "positions_angstrom": {"Ge": [[11.966, 13.636, 4.952], [0.868, 8.685, 8.86], [6.29, 12.579, 9.286], [9.463, 8.776, 1.601], [10.924, 2.018, 5.447], [5.796, 5.894, 8.376], [13.818, 14.645, 9.676], [4.847, 13.067, 5.393], [4.262, 0.138, 11.788], [1.886, 9.458, 14.169], [8.131, 6.881, 2.521], [9.28, 5.89, 5.8], [2.534, 4.328, 2.284], [14.091, 12.006, 14.289], [9.432, 4.677, 11.054], [10.755, 10.818, 4.216], [11.3, 13.796, 12.436], [14.384, 4.048, 0.069], [8.976, 6.994, 9.99], [3.587, 10.99, 2.49], [14.321, 14.699, 1.81], [4.284, 14.658, 0.684], [7.31, 10.767, 3.696], [3.483, 1.453, 4.135], [12.582, 7.077, 8.131]], "Sb": [[14.271, 8.987, 4.767], [10.898, 5.419, 14.456], [8.254, 3.284, 3.189], [1.305, 12.298, 9.323], [6.031, 2.283, 9.53], [12.796, 2.443, 12.042], [4.423, 7.27, 1.141], [2.561, 4.727, 6.665]], "Se": [[0.663, 13.975, 11.193], [6.697, 6.056, 0.803], [8.212, 10.792, 1.5], [13.246, 14.255, 13.847], [12.376, 11.455, 5.874], [5.072, 0.566, 5.692], [2.517, 0.364, 2.211], [14.845, 6.414, 4.542], [13.623, 2.095, 9.455], [12.288, 2.944, 0.092], [11.866, 13.343, 10.143], [11.1, 0.049, 6.773], [10.362, 12.978, 3.301], [14.783, 6.51, 8.785], [12.175, 8.049, 6.004], [4.553, 3.318, 3.084], [7.074, 6.34, 4.578], [2.859, 0.359, 13.713], [8.836, 9.842, 5.263], [1.507, 11.681, 13.46], [13.701, 0.2, 4.191], [6.827, 13.044, 4.086], [14.672, 13.658, 7.679], [11.593, 9.228, 2.63], [7.974, 6.923, 7.756], [9.907, 5.234, 2.467]], "Te": [[8.378, 14.248, 0.101], [12.043, 5.216, 11.654], [8.505, 4.25, 13.418], [14.301, 10.29, 10.242], [5.177, 9.305, 3.783], [3.271, 8.529, 9.891], [7.501, 8.941, 11.044], [5.743, 5.177, 10.781], [8.435, 11.101, 9.599], [2.504, 12.41, 4.375], [14.049, 6.673, 0.518], [10.416, 1.51, 2.962], [4.96, 12.482, 11.556], [0.062, 7.868, 13.075], [1.408, 9.828, 6.57], [12.409, 10.107, 13.603], [8.639, 3.184, 6.123], [4.625, 11.618, 7.508], [5.244, 3.948, 6.674], [9.608, 8.124, 14.001], [12.828, 3.778, 5.804], [14.243, 12.11, 2.025], [3.054, 5.092, 14.765], [6.505, 1.236, 1.007], [4.385, 8.838, 13.638], [9.298, 2.479, 9.682], [1.484, 2.309, 5.597], [1.681, 9.195, 1.906], [7.319, 14.698, 8.312], [3.296, 1.201, 9.66], [11.192, 8.449, 9.865], [10.164, 11.719, 13.437], [0.218, 3.227, 2.458], [6.195, 1.784, 12.315], [11.563, 4.681, 8.094], [9.144, 0.461, 12.41], [2.497, 6.321, 4.179], [4.917, 12.109, 0.538], [4.22, 7.74, 7.437], [0.536, 3.369, 12.66]]}}, "run_times": ["melt and quench on a learned NEP in LAMMPS, and an anneal on PET-MAD-S 1.6, 6 runs (99 to 101 atoms): 665 to 872 s each on 4 vCPUs (AMD EPYC, Intel Xeon).", "r²SCAN+rVV10 relaxation in VASP, 6 runs (99 to 101 atoms): 792 to 1,441 s each on 16 vCPUs (AMD EPYC).", "r²SCAN response to a field in VASP, 3 runs (99 to 101 atoms): 3,012 to 3,728 s each on 16 vCPUs (AMD EPYC).", "r²SCAN+rVV10 force constants in VASP, 3 runs (99 to 101 atoms): 685 to 842 s each on 16 vCPUs (AMD EPYC).", "r²SCAN+rVV10 elastic constants in VASP, 6 runs (99 to 101 atoms): 794 to 2,070 s each on 16 vCPUs (AMD EPYC, Intel Xeon).", "HSE06 levels in VASP, 4 runs (99 to 101 atoms): 222 to 378 s each on 16 vCPUs (AMD EPYC, Intel Xeon).", "r²SCAN optical spectrum in VASP, 4 runs (99 to 101 atoms): 514 to 952 s each on 16 vCPUs (AMD EPYC).", "r²SCAN response to a field in VASP, with no result: 8,891 s on 16 vCPUs (AMD EPYC)."]}